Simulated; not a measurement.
{"formula": "MnGa2Se4", "space_group": "I-42m", "property": "band gap", "method": {"name": "HSE06, without phonons or spin–orbit coupling", "program": "dft", "known_error": "In our tests on eight chalcogenides of divalent manganese, HSE06 missed the measured gap by 0.3 eV on average, and was about 1 eV too narrow in the one oxide."}, "notes": ["Whether the gap is direct is judged in the zone of the magnetic cell, which is twice as large as the crystal's primitive cell and folds its bands.", "The remaining notes are on the crystal's structure and ground state.", "A real form can lie above another if it is made at high pressure or temperature. DFT can also misrank two forms, as r²SCAN puts rutile above anatase, and hcp Co above bcc.", "r²SCAN can choose the wrong magnetic order, or give one to a crystal that really has none."], "caution": "The crystal's structure or ground state is in some doubt; see the notes after the results.", "values": {"band_gap_eV": 1.92, "gap_type": "indirect", "least_direct_gap_eV": 1.97}, "measured": ["Measured on MnGa2Se4 (defective chalcopyrite, I-4): band gap 2.67 eV (single crystal, 0 K, temperature-dependent optical absorption).", "Measured on MnGa2Se4 (I-4): optical gap 2.5 eV (at 298 K, from a Tauc plot of absorption, on a single crystal)."], "structure": {"cell": {"a": 5.47, "c": 11.671}, "sites": [["Mn", "2a", 0, 0, 0], ["Ga", "4d", 0, 0.5, 0.25], ["Se", "8i", 0.232, 0.232, 0.3756]], "relaxed_in": "r²SCAN", "starting_structure": "a calculated one from the Materials Project"}, "ground_state": {"method": "r²SCAN", "program": "dft", "energy_above_hull_meV_per_atom": 12, "band_gap_eV": 1.25, "magnetic_order": "antiferromagnetic"}, "notes_on_the_results": {"notes": ["The remaining notes are on the crystal's structure and ground state.", "The crystal lies 12 meV per atom above another structure of this formula, a measured one (COD 7222755) in space group I-4."]}, "run_times": {"this_property": ["HSE06 single point with band energies (14 atoms, 18 k-points, bands at 1 k-point, spin-polarised): 2.2 min on 16 vCPUs (Intel Xeon)."]}}